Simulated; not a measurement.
{"formula": "SrAl2Te2Se2", "space_group": "Cccm", "property": "surface energy and band edges", "of": {"face": "(0 1 0)", "termination": "half a plane of Sr, with Te at 0.90 Å beneath it as cut"}, "method": {"name": "r²SCAN+rVV10 on a slab, with HSE06 for the band edges that are marked so", "program": "dft", "known_error": "In our tests on ten faces, ionisation energies were on average 0.4 eV off in HSE06 and 0.8 in r²SCAN, and up to 1.1 and 1.7 too low (MgO), and seven faces' affinities 0.3 and 0.4 eV off on average, and up to 0.9 and 1.2; the surface energy is untested."}, "notes": ["The cut leaves half of one plane on each side, and a face that ends in a whole plane can have very different values.", "The cut breaks 5.5 Sr–Se (3.44 Å) and 5.5 Sr–Te (3.36 Å) bonds per nm², for the two new faces together.", "The slab is bare and stoichiometric. A learned potential (PET-OMat) chose its cut and starting positions, from which r²SCAN+rVV10 relaxed it, with its middle held. A reconstruction may have been missed.", "The values leave out spin–orbit coupling.", "The remaining notes are on the crystal's structure and ground state.", "The gap in r²SCAN+rVV10 is typically 20 to 30% too narrow, by our tests."], "structure": {"cell": {"a": 6.496, "b": 11.502, "c": 11.281}, "sites": [["Sr", "4a", 0, 0, 0.25], ["Al", "8l", 0.0169, 0.2553, 0], ["Te", "8l", 0.2449, 0.9217, 0], ["Se", "8k", 0.25, 0.25, 0.1651]], "relaxed_in": "r²SCAN+rVV10", "starting_structure": "a calculated one, made by putting other elements into a structure from the Materials Project or the Crystallography Open Database and relaxing it with the learned potential PET-OMat", "slab": {"atoms": 84, "thickness_A": 17.3, "surface_cell": {"a": 11.28, "b": 12.99, "gamma": 90.0}}}, "values": {"surface_energy_J_per_m2": 0.4, "ionisation_energy_eV": 4.45, "electron_affinity_eV": 1.95, "ionisation_energy_hse06_eV": 4.69, "electron_affinity_hse06_eV": 1.79, "gap_at_face_eV": 2.5, "tensile_surface_stress_averaged_over_directions_N_per_m": 0.0, "outer_atoms_move_out_from_slab_middle_A": {"Sr": -0.8}}, "ground_state": {"method": "r²SCAN+rVV10", "program": "dft", "energy_above_hull_meV_per_atom": 27, "magnetic_order": "none"}, "run_times": {"this_property": ["The learned potential PET-OMat, first guess at the structure, which DFT may not use (14 atoms): 14 s on 4 vCPUs (AMD EPYC).", "The learned potential PET-OMat, screening and relaxations of candidate slabs, 4 runs (at most 128 atoms): from 58 s (1 face) to 5.4 min (12 faces) on 16 vCPUs, summing to 10 min.", "r²SCAN+rVV10 relaxation in a fixed cell (42 atoms, 3 k-points, cell with vacuum, 4 steps): 97 s on 4 vCPUs (Intel Xeon 6975P-C).", "r²SCAN+rVV10 relaxation in a fixed cell, 3 runs (cell with vacuum): from 40 s (56 atoms, 4 k-points, 5 steps) to 92 s (84 atoms, 4 k-points, 7 steps) on 16 vCPUs, summing to 3.5 min.", "r²SCAN+rVV10 single point, 6 runs: from 13 s (14 atoms, 48 k-points) to 97 s (42 atoms, 8 k-points, cell with vacuum) on 4 vCPUs, summing to 3.8 min.", "r²SCAN+rVV10 single point, 10 runs: from 21 s (56 atoms, 2 k-points, cell with vacuum) to 7.5 min (84 atoms, 27 k-points, cell with vacuum) on 16 vCPUs, summing to 17 min.", "r²SCAN+rVV10 single point with band energies, 2 runs (cell with vacuum): 2.3 min (70 atoms, 8 k-points, bands at 14 k-points) and 2.5 min (84 atoms, 4 k-points, bands at 12 k-points) on 16 vCPUs.", "r²SCAN+rVV10 single point with band energies (14 atoms, 24 k-points, bands at 1 k-point): 14 s on 4 vCPUs (Intel Xeon).", "HSE06 single point with band energies (14 atoms, 24 k-points, bands at 4 k-points): 24 s on 16 vCPUs (AMD EPYC).", "HSE06 single point, 2 runs (2 k-points, cell with vacuum): 50 s (42 atoms) and 2.0 min (56 atoms) on 16 vCPUs (AMD EPYC).", "Together these used 11 vCPU-hours.", "These runs were for 4 cuts of its faces together."]}}